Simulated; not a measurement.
{"formula": "Sr8As2P3", "space_group": "Cmmm", "property": "relaxed structure and formation energy", "method": {"name": "r²SCAN+rVV10", "program": "dft"}, "notes": ["A learned potential took the relaxation's first steps, and DFT finished it. No distortion of lower symmetry was looked for, except any that an order of spins or orbitals brings, so the crystal may be unstable against one.", "The hull is built from a list of measured and predicted phases of these elements, in the same method. Most of those were relaxed by a learned potential and then loosely by DFT, which in a few left the potential's cell as it was.", "The states at the Fermi level are averaged over about 0.1 eV.", "A label such as Sr1 counts that element's sites, in the structure's order.", "Our list of phases has no other structure of this formula, so none was compared."], "caution": "Some of these results are doubtful; see the notes after them.", "values": {"formation_energy_eV_per_atom": -1.194, "energy_above_hull_meV_per_atom": 77, "cohesive_energy_eV_per_atom": 3.68, "band_gap_eV": 0.0, "states_at_fermi_level_per_eV_per_atom": 0.19, "unenhanced_sommerfeld_coefficient_mJ_per_K2_per_mol_of_atoms": 0.45, "density_g_per_cm3": 3.82, "volume_Å3_per_atom": 31.55, "magnetic_order": "ferromagnetic", "kind_of_order_is_decided_in_this_method": false, "net_moment_μB_per_formula_unit": 0.79, "dimensions_of_bonding": 3, "is_polar": false, "nearest_neighbours_Å": {"Sr–P": 3.03, "Sr–As": 3.09}, "neighbours": {"Sr1": "2 P at 3.03 Å and 2 As at 3.09 Å [SrP₂As₂ tetrahedron, angles 104 to 115°]", "Sr2": "4 P (2 at 3.10 and 2 at 3.35 Å), 1 Sr at 3.35 Å and 2 As at 3.44 Å", "Sr3": "3 P (1 at 3.05 and 2 at 3.18 Å) and 2 As at 3.27 and 3.31 Å [distorted SrP₃As₂ trigonal bipyramid]", "As": "8 Sr at 3.09 to 3.44 Å", "P1": "8 Sr (4 at 3.05 and 4 at 3.10 Å)", "P2": "8 Sr (2 at 3.03, 4 at 3.18 and 2 at 3.35 Å)"}, "lowest_mixture_of_other_formulas": [{"formula": "Sr5P3", "space_group": "P6_3/mcm", "share_of_atoms": 0.615, "formation_energy_eV_per_atom": -1.217, "structure_is_by_analogy": true}, {"formula": "Sr3As2", "space_group": "Pnma", "share_of_atoms": 0.385, "formation_energy_eV_per_atom": -1.357, "structure_is_by_analogy": true}], "energy_above_that_mixture_meV_per_atom": 77}, "structure": {"cell": {"a": 10.567, "b": 14.907, "c": 5.207}, "sites": [["Sr", "4i", 0, 0.1255, 0], ["Sr", "4i", 0, 0.3875, 0], ["Sr", "8q", 0.2344, 0.3803, 0.5], ["As", "4j", 0, 0.237, 0.5], ["P", "2c", 0.5, 0, 0.5], ["P", "4g", 0.2256, 0, 0]], "relaxed_in": "r²SCAN+rVV10", "before_relaxation": {"source": "a calculated one from the Alexandria database", "space_group": "Cmmm", "cell": {"a": 10.669, "b": 15.032, "c": 5.244}, "sites": [["Sr", "4i", 0, 0.1249, 0], ["Sr", "4i", 0, 0.3872, 0], ["Sr", "8q", 0.2342, 0.3807, 0.5], ["As", "4j", 0, 0.2371, 0.5], ["P", "2c", 0.5, 0, 0.5], ["P", "4g", 0.2257, 0, 0]]}}, "notes_on_the_results": {"notes": ["Through its 2 As and 2 P, Sr1 shares edges with 6 Sr, and corners with 16 Sr (Sr–As/P–Sr 111 to 172°). Through its 2 As and 4 P, Sr2 shares faces with 5 Sr, edges with 7 Sr, and corners with 12 Sr (Sr–P/As–Sr 110 to 180°). Through its 2 As and 3 P, Sr3 shares faces with 3 Sr, edges with 6 Sr, and corners with 14 Sr (Sr–P/As–Sr 110 to 180°).", "The formation energy is relative to fcc Sr (ferromagnetic in r²SCAN+rVV10, unlike the real metal; the moments lower that metal by about 8 meV per Sr atom), grey As and black P (measured enthalpies usually start from red P or else from white P, which lies higher).", "The magnetic order is undecided, since no order with opposed spins was tried. DFT often gives a metal weak moments that the real one lacks, so this one's may not be real.", "It has no gap, as the valence and conduction bands overlap, by at least 0.66 eV."], "on_the_method": {"known_error": "On compounds with a large volume per atom in our tests, it missed measured formation enthalpies by 0.06 eV per atom and volumes by 1.7% on average. Its competing phases and elements may have used any of our builds. Put on one zero, their energies agreed within 0.13 meV per atom in nine of ten, but about one magnetic run in fifty ended in another state."}}, "run_times": {"relaxation_and_ground_state": ["The learned potential PET-MAD, first guess at the structure, which DFT may not use (13 atoms): 13 s on 4 vCPUs (AMD EPYC).", "r²SCAN+rVV10 single point, 2 runs (13 atoms): 14 s (105 k-points, light settings) and 22 s (32 k-points, spin-polarised) on 4 vCPUs (AMD EPYC).", "r²SCAN+rVV10 single point, 4 runs (13 atoms): from 8 s (105 k-points, spin-polarised, light settings) to 17 s (240 k-points, spin-polarised) on 16 vCPUs (AMD EPYC), summing to 43 s.", "r²SCAN+rVV10 relaxation (13 atoms, 96 k-points, spin-polarised, 5 steps): 13 s on 16 vCPUs (AMD EPYC).", "r²SCAN+rVV10 single point with band energies, 4 runs (13 atoms, 240 k-points, spin-polarised): from 18 s (bands at 7 k-points) to 40 s (bands at 116 k-points) on 16 vCPUs (AMD EPYC), summing to 1.7 min.", "Together these used 45 vCPU-minutes."]}}